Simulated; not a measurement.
{"formula": "Y2CoNiSn4", "space_group": "Pm", "property": "Mössbauer parameters", "of": {"nucleus": "119Sn"}, "method": {"name": "r²SCAN", "program": "dft", "known_error": "In our tests its isomer shifts missed 27 measured ones by 0.12 mm/s on average, and its splittings were typically a quarter off, and too large for tin(II)."}, "notes": ["The parameters are for atoms at rest. Velocities are for the γ ray of 23.87 keV. The splitting has the sign of eQVzz, for the excited level's tabulated quadrupole moment Q of −132 mb (Stone, IAEA, INDC(NDS)-0833, 2021). A site's number counts its element's sites in the structure's order.", "The hyperfine field rests on the calculated magnetic order, leaves out its orbital and dipolar parts, and isn't given as a value. At Sb in Pd₂MnSb it was 15% too large (Phys. Rev. C 13, OSTI 7362589).", "The isomer shift is against CaSnO₃ or SnO₂, from the density at the nucleus by a straight line that is fitted to the measured shifts of 27 sites. How well it ranks similar crystals hasn't been tested.", "Spin–orbit coupling is left out, which can move the gradients at and beside Sn. In our tests it moved some heavy elements' by next to nothing, and Bi's in Bi₂Se₃ by over half.", "The gradients are those of the magnetic state, whose order, uneven filling of the orbitals or slight distortion can give a site a gradient or an asymmetry that the structure's symmetry forbids.", "The remaining notes are on the crystal's structure and ground state.", "r²SCAN puts the magnetic metals Cr, Fe and Co too low in energy beside many of their compounds, so one that has been made can seem unstable, most of all where that element is among its competing phases."], "caution": "The crystal's structure or ground state is in some doubt; see the notes after the results.", "values": {"sites": {"Sn1": {"isomer_shift_mm_per_s": 1.65, "quadrupole_splitting_mm_per_s": 1.07, "Vzz_1e21_V_per_m2": -12.9, "asymmetry": 0.03, "Vzz_axis": "at 58° to its shortest bond (to Ni)", "contact_hyperfine_field_T": null}, "Sn2": {"isomer_shift_mm_per_s": 1.94, "quadrupole_splitting_mm_per_s": 1.82, "Vzz_1e21_V_per_m2": -21.9, "asymmetry": 0.07, "Vzz_axis": "at 18° to its shortest bond (to Co)", "contact_hyperfine_field_T": null}, "Sn3": {"isomer_shift_mm_per_s": 1.93, "quadrupole_splitting_mm_per_s": 1.68, "Vzz_1e21_V_per_m2": -20.2, "asymmetry": 0.11, "Vzz_axis": "at 17° to its shortest bond (to Ni)", "contact_hyperfine_field_T": null}, "Sn4": {"isomer_shift_mm_per_s": 1.65, "quadrupole_splitting_mm_per_s": 1.12, "Vzz_1e21_V_per_m2": -13.3, "asymmetry": 0.3, "Vzz_axis": "at 60° to its shortest bond (to Ni)", "contact_hyperfine_field_T": null}}, "mean_isomer_shift_mm_per_s": 1.79}, "structure": {"cell": {"a": 4.401, "b": 4.35, "c": 9.321, "beta": 98.92}, "sites": [["Y", "1a", 0, 0, 0], ["Y", "1b", 0.3548, 0.5, 0.4653], ["Co", "1a", 0.8647, 0, 0.5835], ["Ni", "1b", 0.4816, 0.5, 0.8829], ["Sn", "1a", 0.4192, 0, 0.7344], ["Sn", "1a", 0.8297, 0, 0.3165], ["Sn", "1b", 0.5195, 0.5, 0.1478], ["Sn", "1b", 0.9297, 0.5, 0.735]], "relaxed_in": "r²SCAN", "starting_structure": "a calculated one from the Open Quantum Materials Database"}, "ground_state": {"method": "r²SCAN", "program": "dft", "energy_above_hull_meV_per_atom": 72, "magnetic_order": "antiferromagnetic"}, "notes_on_the_results": {"notes": ["At Sn1 the calculation gives a contact hyperfine field of size 0.9 T.", "At Sn2 the calculation gives a contact hyperfine field of size 7.1 T.", "At Sn3 the calculation gives a contact hyperfine field of zero.", "At Sn4 the calculation gives a contact hyperfine field of zero.", "By Löwdin's projections, Sn2's valence shell holds 1.40 s and 2.95 p electrons, of which the p orbital along the axis of Vzz holds 1.14 electrons, and the two across it 0.91 each on average; Sn3's valence shell holds 1.40 s and 2.96 p electrons, of which the p orbital along the axis of Vzz holds 1.13 electrons, and the two across it 0.92 each on average; Sn4's valence shell holds 1.36 s and 2.99 p electrons, of which the p orbital along the axis of Vzz holds 1.15 electrons, and the two across it 0.92 each on average. These counts move charge from anions to cations, so they compare only between sites with like neighbours, and to about 0.03 electron. In our tests such counts followed large changes of a gradient, but not always those of about 10%. In a few test crystals an s electron was worth about +3.6 mm/s of shift, and a p electron −0.4.", "The remaining notes are on the crystal's structure and ground state.", "The crystal's relaxation began in space group Amm2 with 8 atoms in the primitive cell, and didn't keep that symmetry.", "Only some starts reach its moments, and DFT often gives such a metal moments that the real one lacks, so this one's may not be real."]}, "run_times": {"this_property": ["r²SCAN single point with electric field gradients, 2 runs (16 atoms, spin-polarised): 80 s (252 k-points) and 2.5 min (605 k-points) on 16 vCPUs (AMD EPYC).", "r²SCAN single point (16 atoms, 288 k-points, spin-polarised): 96 s on 16 vCPUs (AMD EPYC).", "Together these used 87 vCPU-minutes."]}}